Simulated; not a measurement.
{"formula": "PaPt2Al", "space_group": "P6_3/mmc", "property": "electric field gradients and quadrupole couplings", "method": {"name": "r²SCAN", "program": "dft", "known_error": "These runs use's own PAW data, which differ from the ground state's."}, "notes": ["The gradients are for atoms at rest. Vzz is the tensor's principal value of largest size. A coupling is the size of eQVzz/h, for the isotope's tabulated quadrupole moment Q (Stone, IAEA, INDC(NDS)-0833, 2021).", "Spin–orbit coupling is left out, which can move the gradients at and beside Pa and Pt. In our tests it moved some heavy elements' by next to nothing, and Bi's in Bi₂Se₃ by over half.", "We haven't compared a gradient at Pt with measurement, so the known error doesn't cover it.", "The remaining notes are on the crystal's structure and ground state.", "Few compounds of Pa have been made, so a missing competing phase is likelier than usual.", "DFT can miss strong correlation in the 5f bands of protactinium, so the real states at the Fermi level may be quite different."], "caution": "Some of these results are doubtful; see the notes after them.", "structure": {"cell": {"a": 4.376, "c": 9.12}, "sites": [["Pa", "2c", "1/3", "2/3", 0.25], ["Pt", "4f", "1/3", "2/3", 0.5837], ["Al", "2a", 0, 0, 0]], "relaxed_in": "r²SCAN", "starting_structure": "a calculated one from the Alexandria database"}, "values": {"sites": {"Pa": {"Vzz_1e21_V_per_m2": null}, "Pt": {"Vzz_1e21_V_per_m2": 5.14, "asymmetry": 0.0, "Vzz_axis": "along c"}, "Al": {"Vzz_1e21_V_per_m2": 2.85, "asymmetry": 0.0, "isotope": "27Al", "quadrupole_coupling_size_MHz": 10.1, "highest_NQR_line_MHz": 3.03}}}, "ground_state": {"method": "r²SCAN", "program": "dft", "energy_above_hull_meV_per_atom": 0, "magnetic_order": "none"}, "notes_on_the_results": {"notes": ["In 10²¹ V/m², Vzz comes out as −23.8 (asymmetry 0.00) at Pa. That isn't given as a value, since the f shell may be partly filled, and this calculation can't be relied on for which of its orbitals are filled.", "By Löwdin's projections in the DFT code, Pt's d orbitals hold 8.82 electrons, and dxy + dx²−y² − (dxz + dyz)/2 − dz² is −0.03, with z along the axis of Vzz. These counts move charge from anions to cations, so they compare only between sites with like neighbours, and to about 0.03 electron. A positive imbalance makes Vzz more positive, but uneven p orbitals, which aren't counted, often outweigh it.", "The gradient at Pt is what is left of large parts that cancel.", "At Al, a coarser mesh of k-points may change the gradient by up to a quarter, or by 0.04 × 10²¹ V/m² where it is small."]}, "run_times": {"this_property": ["r²SCAN single point with electric field gradients (8 atoms, 3,249 k-points): 1.8 min on 4 vCPUs (Intel Xeon).", "r²SCAN single point with electric field gradients on a coarser k-mesh as a check (8 atoms, 1,575 k-points): 24 s on 4 vCPUs (Intel Xeon).", "r²SCAN single point (8 atoms, 726 k-points): 69 s on 4 vCPUs (Intel Xeon).", "Together these used 13 vCPU-minutes."]}}